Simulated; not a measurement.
{"formula": "Ca3Mg2Ag", "space_group": "Cmmm", "property": "electric field gradients and quadrupole couplings", "method": {"name": "r²SCAN", "program": "dft", "known_error": "In our tests on 74 crystals, 83 quadrupole couplings of various elements lay typically 10% from the measured ones, and within 25% four times in five, though small ones can be far off."}, "notes": ["The gradients are for atoms at rest. Vzz is the tensor's principal value of largest size. A coupling is the size of eQVzz/h, for the isotope's tabulated quadrupole moment Q (Stone, IAEA, INDC(NDS)-0833, 2021). A site's number counts its element's sites in the structure's order."], "caution": "Some of these results are doubtful; see the notes after them.", "structure": {"cell": {"a": 5.4, "b": 16.285, "c": 7.922}, "sites": [["Ca", "4k", 0, 0, 0.2594], ["Ca", "8n", 0, 0.3278, 0.2705], ["Mg", "2b", 0.5, 0, 0], ["Mg", "2c", 0.5, 0, 0.5], ["Mg", "4i", 0, 0.1664, 0], ["Ag", "4j", 0, 0.1546, 0.5]], "relaxed_in": "r²SCAN", "starting_structure": "a calculated one from the Alexandria database"}, "values": {"sites": {"Ca1": {"Vzz_1e21_V_per_m2": 0.41, "asymmetry": 0.1, "isotope": "43Ca", "quadrupole_coupling_size_MHz": 0.407, "highest_NQR_line_MHz": 0.087}, "Ca2": {"Vzz_1e21_V_per_m2": 0.33, "asymmetry": 0.3, "isotope": "43Ca", "quadrupole_coupling_size_MHz": 0.323, "highest_NQR_line_MHz": 0.069}, "Mg1": {"Vzz_1e21_V_per_m2": -0.11, "asymmetry": 0.14, "Vzz_axis": "along c", "isotope": "25Mg", "quadrupole_coupling_size_MHz": 0.553, "highest_NQR_line_MHz": 0.165}, "Mg2": {"Vzz_1e21_V_per_m2": 0.18, "asymmetry": 0.14, "Vzz_axis": "along a", "isotope": "25Mg", "quadrupole_coupling_size_MHz": 0.879, "highest_NQR_line_MHz": 0.263}, "Mg3": {"Vzz_1e21_V_per_m2": 0.21, "asymmetry": 0.26, "Vzz_axis": "along c", "isotope": "25Mg", "quadrupole_coupling_size_MHz": 1.02, "highest_NQR_line_MHz": 0.302}, "Ag": {"Vzz_1e21_V_per_m2": 1.37, "asymmetry": 0.32}}}, "ground_state": {"method": "r²SCAN", "program": "dft", "energy_above_hull_meV_per_atom": 54, "magnetic_order": "none"}, "notes_on_the_results": {"notes": ["At Mg1, a coarser mesh of k-points changes the gradient by 20%.", "At Mg2, a coarser mesh of k-points changes the gradient by 15%.", "At Mg3, a coarser mesh of k-points changes the gradient by 15%.", "At Ca1, Ca2 and Ag, a coarser mesh of k-points may change the gradient by up to a quarter, or by 0.04 × 10²¹ V/m² where it is small.", "The remaining notes are on the crystal's structure and ground state.", "Another structure of this formula, one from Alexandria in space group P4/mmm, lies 8 meV per atom below the crystal."]}, "run_times": {"this_property": ["r²SCAN single point with electric field gradients, 2 runs (12 atoms): 7 s (270 k-points) and 9 s (540 k-points) on 16 vCPUs."]}}